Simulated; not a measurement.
{"formula": "FeF4", "space_group": "P2_1/c", "property": "electric field gradients and quadrupole couplings", "method": {"name": "r²SCAN+U+rVV10 (U = 2.5 eV on Fe)", "program": "dft", "known_error": "In our tests on 74 crystals, none a known magnet or with a U, 83 quadrupole couplings lay typically 10% from the measured ones, but small ones can be far off, and in four salts with nearly degenerate d orbitals Fe's Mössbauer splittings were mostly 1.6 to 3 times too large."}, "notes": ["The gradients are for atoms at rest. Vzz is the tensor's principal value of largest size. A site's number counts its element's sites in the structure's order.", "The gradients are those of the magnetic state, whose order, uneven filling of the orbitals or slight distortion can give a site a gradient or an asymmetry that the structure's symmetry forbids. Where it makes a site's atoms differ, the largest is given.", "The remaining notes are on the crystal's structure and ground state.", "In our tests on five chlorides and bromides, the gap in r²SCAN with a U was up to 1.5 eV too narrow. We have tested no fluoride, whose gap may be several eV too narrow.", "r²SCAN+U+rVV10 can choose the wrong magnetic order, or give one to a crystal that really has none."], "caution": "The crystal's structure or ground state is in some doubt; see the notes after the results.", "structure": {"cell": {"a": 5.21, "b": 4.844, "c": 5.301, "beta": 117.88}, "sites": [["Fe", "2a", 0, 0, 0], ["F", "4e", 0.125, 0.1912, 0.3479], ["F", "4e", 0.3374, 0.644, 0.6275]], "relaxed_in": "r²SCAN+U+rVV10 (U = 2.5 eV on Fe)", "starting_structure": "a calculated one from the Open Quantum Materials Database"}, "values": {"sites": {"Fe": {"Vzz_1e21_V_per_m2": -3.44, "asymmetry": 0.14}, "F1": {"Vzz_1e21_V_per_m2": 14.7, "asymmetry": 0.27, "Vzz_axis": "at 17° to its shortest bond (to Fe)"}, "F2": {"Vzz_1e21_V_per_m2": 17.9, "asymmetry": 0.03, "Vzz_axis": "towards a neighbouring Fe"}}}, "ground_state": {"method": "r²SCAN+U+rVV10", "program": "dft", "energy_above_hull_meV_per_atom": 27, "magnetic_order": "antiferromagnetic"}, "notes_on_the_results": {"notes": ["By Löwdin's projections, F1's p orbital along the axis of Vzz holds 1.75 electrons, and the two across it 1.93 each on average; F2's p orbital along the axis of Vzz holds 1.64 electrons, and the two across it 1.90 each on average. These counts move charge from anions to cations, so they compare only between sites with like neighbours, and to about 0.03 electron. In our tests such counts followed large changes of a gradient, but not always those of about 10%.", "The remaining notes are on the crystal's structure and ground state.", "The electrons with a U may settle in several states, and this is the lowest that a search found in this cell."]}, "run_times": {"this_property": ["r²SCAN+U+rVV10 single point with electric field gradients (20 atoms, 168 k-points, spin-polarised): 30 s on 16 vCPUs (AMD EPYC).", "r²SCAN+U+rVV10 single point (20 atoms, 168 k-points, spin-polarised): 35 s on 16 vCPUs (AMD EPYC).", "Together these used 17 vCPU-minutes."]}}